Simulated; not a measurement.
{"formula": "K3TlSc2O6", "space_group": "C2/m", "property": "effective masses", "method": {"name": "r²SCAN without spin–orbit coupling or phonons, as the bare bands' conductivity masses, averaged over each edge's carriers at 300 K", "program": "The DFT code and BoltzTraP2 26.3.1", "known_error": "We have no test on bands as narrow as its holes', whose masses depend strongly on the functional, and whose real carriers often hop as small polarons, while in our tests the electrons' masses of 12 semiconductors were 8% off HSE06's."}, "notes": ["A carrier's mass is the harmonic mean over directions.", "The distance to the next band is the least at one k-point, among the states within 0.1 eV of the edge.", "Coordinates of k are in the reciprocal axes of the conventional cell.", "The remaining notes are on the crystal's structure and ground state.", "The gap in r²SCAN is typically 20 to 30% too narrow, by our tests."], "structure": {"cell": {"a": 5.69, "b": 9.857, "c": 6.42, "beta": 107.17}, "sites": [["K", "2a", 0, 0, 0], ["K", "4g", 0, 0.3363, 0], ["Tl", "2d", 0, 0.5, 0.5], ["Sc", "4h", 0, 0.1669, 0.5], ["O", "4i", 0.2073, 0, 0.6844], ["O", "8j", 0.2391, 0.3226, 0.6853]], "relaxed_in": "r²SCAN", "starting_structure": "a calculated one from the Alexandria database"}, "values": {"electron_mass_mₑ": 0.68, "electron_masses_by_direction_mₑ": {"at 5° from a": 0.58, "along b": 0.62, "at 5° from the normal to the ab plane": 0.95}, "electron_density_of_states_mass_mₑ": 0.66, "effective_density_of_conduction_states_at_300_K_per_cm3": 1.3e+19, "conduction_bottom_at": "Γ", "distance_to_the_next_conduction_band_eV": 2.37, "hole_mass_mₑ": 3.7, "hole_masses_by_direction_mₑ": {"at 17° from a": 2.5, "along b": 3.1, "at 17° from the normal to the ab plane": 12}, "hole_density_of_states_mass_mₑ": 10, "effective_density_of_valence_states_at_300_K_per_cm3": 8.3e+20, "valence_top_at": "zone-boundary point k = (0, 1, 0.5)", "distance_to_the_next_valence_band_eV": 0.0}, "ground_state": {"method": "r²SCAN", "program": "dft", "energy_above_hull_meV_per_atom": 30, "magnetic_order": "none"}, "run_times": {"this_property": ["r²SCAN single point with band energies, 5 runs (12 atoms, 4×4×4 k-mesh): from 7 s (bands at 109 k-points) to 10 s (bands at 320 k-points) on 16 vCPUs (Intel Xeon), summing to 45 s.", "BoltzTraP2, band interpolation and Boltzmann transport (12 atoms, 6 bands, 642 irreducible k-points): 10 s on 4 vCPUs (AMD EPYC).", "Together these used 13 vCPU-minutes."]}}